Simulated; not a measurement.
{"title": "Diffusion of W through TiN, by Ti vacancies", "series": ["Guests in TiN, on the Ti site", "W in conducting nitrides, on a metal's site"], "method": "Plane-wave PAW DFT in our DFT code, in a neutral periodic cell of the ideal crystal, of fixed size, at 0 K, with no zero-point energy or spin–orbit coupling. The learned potential PET-OMat-S 1.0 proposed starting structures, and gives none of the values. r²SCAN relaxed them with quicker settings: a 2×2×2 k-mesh, a smearing of 0.2 eV, coarser grids, larger cores for a host's late metals, and plane waves that fade out around 390 eV. r²SCAN's energies are single points at those structures, on a 6×6×6 mesh (interpolated from a coarser one) with that cutoff at 510 eV and a search for lower electronic and magnetic states, and are extrapolated from a smearing of 0.1 eV to none. PBEsol, RPBE and optB86b-vdW gave single points on the coarse mesh, with spin only where r²SCAN has moments and with those structures stretched to each one's own lattice, and take r²SCAN's correction for the mesh. HSE06 did likewise at r²SCAN's lattice, for r²SCAN's lowest form and highest saddle alone, though a hybrid on so coarse a mesh is unreliable in a conductor.", "search": "The potential found 3 forms and tried 19 paths between them. r²SCAN then made 4 relaxations, screened the saddles that could matter by single points, and made 2 climbing-image elastic bands, from bent starts. No saddle's vibrations were calculated. The search allows one vacancy, within 5.4 Å of the guest, and at most one host atom on a wrong site, so it leaves out clusters of vacancies. This is diffusion through the perfect lattice, while in a real film grain boundaries are often much faster.", "definitions": "The migration barrier is the highest saddle of the lowest path found on which the guest can travel without end, over the defect's lowest form. The pair has to travel as a whole, so the vacancy must also get round the guest, or leave it and come back. A binding energy is positive where the two attract. The activation energies are the highest saddle over the lone guest on its site, with and without the cost of making the vacancy, and hold at low temperature while few guests are paired. But where a vacancy costs less than the binding energy, most guests on these sites are paired in equilibrium, so the one with equilibrium vacancies counts from the pair, and equals the migration barrier. Clusters aren't allowed for. A guest that prefers another sort of site has to pay that difference too. A removed host atom goes to a reservoir at either of two limits. Each is where the host meets that pure element (hexagonal close-packed Ti; N₂ gas) or, if that comes first, where the other element's vacancies cost nothing. Each method has its own limits, which are named as in r²SCAN. These are outer bounds, which ignore antisites, the host's other compounds and any that the guest would form. A relaxation volume is by how much the defect would swell a free crystal, and directions are on the conventional cell's three axes.", "known_errors": "Against measurements, the main method's activation energies with equilibrium vacancies, taken at a pure element's chemical potential or midway between the two and not at these records' narrower limits, were 51% off on average (2.25 eV, and at worst 101% too high, for Mo in MoSi₂) for 10 cases in TiC, ZrC, NbC, NiAl, MoSi₂, TiSi₂, CoSi₂ and TiN, and 9 were too high. That misses our mark for the values. The other functionals erred alike. The cell's size and the search's limits explain a part. The rest, which wasn't tested, is probably that real samples are off stoichiometry, and diffuse by clusters of defects or along boundaries. So diffusion in a real film may be many decades faster. The barrier wasn't checked apart from the other terms. In tests, a final mesh 1.6 times as dense moved 9 barriers by 0.01 eV on average (0.4% of their size, and 0.03 eV at most), and 21 vacancies' formation energies by 0.03 eV on average (1.4% of their size, and 0.13 eV at most). Cells of twice the size moved 14 barriers by 0.09 eV on average (3.0% of their size, and 0.39 eV at most), and 12 vacancies' formation energies by 0.07 eV on average (2.3% of their size, and 0.29 eV at most). VASP in our DFT code's place moved 7 barriers by 0.01 eV on average (0.3% of their size, and 0.02 eV at most), and 4 vacancies' formation energies by 0.01 eV on average (0.3% of their size, and 0.02 eV at most). The search can miss a lower path or form. Of 53 routes that a test searched again, twice as hard and with other potentials, 4 ended with a saddle or a resting form over 0.1 eV lower, and 2 with one that much higher, by up to 23% of the barrier. Binding energies are less sure in proportion. The denser mesh moved 7 of them by 0.03 eV on average (9% of their size, and 0.06 eV at most), and the larger cells moved 10 by 0.04 eV (10%, and 0.14 eV at most).", "host": {"name": "TiN", "structure": "rock salt", "space_group": "Fm-3m (225)", "r²SCAN lattice constants, Å": [4.232, 4.232, 4.232], "r²SCAN bulk modulus, GPa": 296, "supercell": "128 sites, at least 11.97 Å from their images", "formation energy, eV per atom": {"r²SCAN": -1.95, "PBEsol": -1.93, "RPBE": -1.52, "optB86b-vdW": -1.94}, "r²SCAN mean Bader charges, e": {"Ti": 1.83, "N": -1.83}, "r²SCAN chemical potentials, in eV from the pure elements'": {"Ti-rich (where N vacancies cost nothing)": {"Ti": -0.89, "N": -3.01}, "N-rich (where Ti vacancies cost nothing)": {"Ti": -3.11, "N": -0.8}}}, "values": {"migration barrier, eV": {"r²SCAN": 4.39, "PBEsol": 4.66, "RPBE": 4.09, "optB86b-vdW": 4.46, "HSE06": 4.39}, "vacancy's formation energy, eV": {"against pure Ti": {"r²SCAN": 3.11, "PBEsol": 3.63, "RPBE": 2.75, "optB86b-vdW": 3.46}, "Ti-rich (where N vacancies cost nothing)": {"r²SCAN": 2.22, "PBEsol": 2.54, "RPBE": 1.76, "optB86b-vdW": 2.52}, "N-rich (where Ti vacancies cost nothing)": {"r²SCAN": 0.0, "PBEsol": 0.0, "RPBE": 0.0, "optB86b-vdW": 0.0}}, "activation energy with equilibrium vacancies, eV": {"Ti-rich (where N vacancies cost nothing)": {"r²SCAN": 6.37, "PBEsol": 6.94, "RPBE": 5.62, "optB86b-vdW": 6.73}, "N-rich (where Ti vacancies cost nothing)": {"r²SCAN": 4.39, "PBEsol": 4.66, "RPBE": 4.09, "optB86b-vdW": 4.46}}, "binding energy of the lowest pair, eV": {"r²SCAN": 0.23, "PBEsol": 0.26, "RPBE": 0.23, "optB86b-vdW": 0.24}, "activation energy at a fixed concentration of vacancies, eV": {"r²SCAN": 4.16, "PBEsol": 4.4, "RPBE": 3.85, "optB86b-vdW": 4.22}, "r²SCAN binding energy of a pair 5.18 Å apart, partly with the quicker settings, eV": 0.01, "the path's highest hop that moves the guest": {"in which": "the guest moves 2.82 Å", "its top over the lowest pair, eV": {"r²SCAN": 4.39, "PBEsol": 4.66, "RPBE": 4.09, "optB86b-vdW": 4.46, "HSE06": 4.39}}, "directions": "That barrier is for travel in all three dimensions.", "agreement": "r²SCAN, PBEsol, RPBE and optB86b-vdW put the migration barrier from 4.09 to 4.66 eV, a spread of 13% of r²SCAN's value."}, "rates": {"about": "Each is log₁₀ of a rate in s⁻¹, as ν exp(−E/kT) with that functional's energy. ν is 3.8 THz, the frequency in a sine-shaped well of the limiting hop's r²SCAN height, length and mass. That leaves out the entropy and the number of equivalent hops, which can add two or more decades, and an error of 0.1 eV is 0.75 decades at 400 °C.", "one pair's passages over the highest saddle": {"100 °C": {"r²SCAN": -46.7, "PBEsol": -50.4, "RPBE": -42.6, "optB86b-vdW": -47.6}, "400 °C": {"r²SCAN": -20.3, "PBEsol": -22.3, "RPBE": -18.0, "optB86b-vdW": -20.8}, "800 °C": {"r²SCAN": -8.0, "PBEsol": -9.3, "RPBE": -6.6, "optB86b-vdW": -8.3}}}, "the lowest form, in r²SCAN": {"form": "The guest is on a site of Ti, 0.08 Å from its centre. Empty site: Ti (2.9 Å from the guest).", "guest's nearest atoms' distances, Å": {"N": [2.08, 2.08, 2.14, 2.14, 2.18, 2.18]}, "guest's Bader charge, e": 1.9, "guest's Bader volume, Å³": 11.2, "guest's moment, μB": 0.0, "relaxation volume, Å³": -2.3, "atoms around the guest (x y z from it, Å)": "N 0.00 -0.09 2.07; N 0.00 2.07 -0.09; N -2.14 -0.06 -0.06; N 2.14 -0.06 -0.06; N 0.01 -0.05 -2.18; N 0.01 -2.18 -0.05; Ti -2.06 2.05 0.00; Ti -2.06 0.00 2.05; Ti 2.07 0.00 2.05; Ti 2.07 2.05 0.00; Ti 0.00 2.05 -2.22; Ti 0.00 -2.22 2.05; Ti -2.12 -0.06 -2.19; Ti -2.12 -2.19 -0.06; Ti 2.14 -0.06 -2.19; Ti 2.14 -2.19 -0.06; Ti 0.01 -2.17 -2.17"}, "the highest saddle, in r²SCAN": {"on a hop in which": "the guest moves 2.82 Å", "guest's nearest atoms' distances, Å": {"N": [1.89, 1.89, 2.08, 2.08]}, "guest's Bader charge, e": 1.86, "guest's Bader volume, Å³": 12.5, "guest's moment, μB": 0.0, "relaxation volume, Å³": 5.3, "atoms around the guest (x y z from it, Å)": "N -0.46 -1.30 1.29; N -0.46 1.29 -1.30; N 1.55 -0.99 -0.99; N 1.55 0.98 0.98; Ti 1.84 1.19 -1.19; Ti 1.84 -1.19 1.19; N -2.52 1.05 1.05; N -2.52 -1.05 -1.05; Ti -2.55 1.04 -1.04; Ti -2.55 -1.04 1.04; N -0.42 3.25 1.04; N -0.42 1.04 3.25; N -0.42 -1.05 -3.25; N -0.42 -3.25 -1.05; Ti -0.43 -1.04 3.26; Ti -0.43 3.26 -1.04; Ti -0.43 -3.27 1.04; Ti -0.43 1.04 -3.27"}, "path": {"about": "Energies here are r²SCAN's with the quicker settings, over form A, which is the lowest with the final ones. These hops can be repeated without end, and each round advances the guest by 1.5 Å along [1 0 1] on average.", "forms": {"A": {"energy, eV": 0.0, "form": "The guest is on a site of Ti, 0.08 Å from its centre. Empty site: Ti (2.9 Å from the guest)."}}, "hops": [{"from": "A", "to": "A", "in which": "the guest moves 2.82 Å", "top, eV": 4.49}, {"from": "A", "to": "A", "in which": "an atom of Ti moves 2.84 Å", "top, eV": 3.8}]}, "run_times": ["r²SCAN relaxation of the perfect supercell, in our DFT code (128 atoms): 56 s on 16 vCPUs (AMD EPYC).", "r²SCAN single points at the full cutoff, on the fine mesh with a search for lower electronic states, and on the coarse mesh, in our DFT code, 6 runs (127 to 128 atoms): 344 to 426 s each on 32 vCPUs (AMD EPYC).", "single points in PBEsol, RPBE, optB86b-vdW, in our DFT code, 4 runs (127 to 128 atoms): 108 to 348 s each on 8 vCPUs (AMD EPYC).", "relaxations of a reference crystal or molecule in each functional, in our DFT code, 8 runs (1 to 2 atoms): 6 to 13 s each on 8 vCPUs (AMD EPYC).", "a search for forms and paths with the learned potential PET-OMat-S 1.0, which only proposes structures (127 atoms): 281 s on 8 vCPUs (AMD EPYC).", "a stretch of the search for the lowest path, which is many r²SCAN relaxations and elastic bands, in our DFT code (127 atoms): 690 s on 16 vCPUs (AMD EPYC).", "single points in HSE06, in our DFT code (127 atoms): 56 s on one H200.", "a search for single sites' forms with the learned potential PET-OMat-S 1.0, which only proposes structures, 2 runs (127 to 128 atoms): 95 to 436 s each on 4 vCPUs (AMD EPYC).", "r²SCAN relaxations of one site, in our DFT code, 2 runs (127 to 128 atoms): 64 to 138 s each on 8 vCPUs (AMD EPYC)."]}